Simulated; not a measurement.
{"formula": "Ba2Pt2In3", "space_group": "C2/m", "property": "Bader charges", "method": {"name": "r²SCAN, with Bader's analysis of the density", "program": "our DFT code", "known_error": "In our tests on over 100 crystals, our DFT code's and VASP's mean charges of an element differed by 0.01 e in the median, and by about 0.3 e at most, in perchlorates, where our DFT code's match a calculation with all the electrons."}, "notes": ["Sites are numbered by element in the order of the structure's list, and are given only where an element's atoms differ by 0.05 e or more.", "A Bader charge is not an oxidation state: in a salt it's usually smaller, and in an alloy it also counts how the atoms share the space.", "Our own script averages the atoms' charges, and gives any maximum of the density on a bond between two like atoms of a non-metal or metalloid to those atoms.", "Electrons between the atoms, as in an electride, count as an atom's unless the density has a maximum there.", "The values leave out spin–orbit coupling."], "structure": {"cell": {"a": 11.973, "b": 4.476, "c": 8.152, "beta": 119.68}, "sites": [["Ba", "4i", 0.3613, 0, 0.2283], ["Pt", "4i", 0.3667, 0, 0.7917], ["In", "2a", 0, 0, 0], ["In", "4i", 0.1465, 0, 0.4362]], "relaxed_in": "r²SCAN", "starting_structure": "a calculated one from the Alexandria database"}, "values": {"mean_charges_e": {"Ba": 1.2, "Pt": -1.34, "In": 0.09}, "charges_of_unlike_sites_e": {"In1": 0.2, "In2": 0.04}, "mean_basin_volumes_Å3": {"Ba": 28.3, "Pt": 28.6, "In": 25.3}}, "ground_state": {"method": "r²SCAN", "program": "our DFT code", "energy_above_hull_meV_per_atom": 53, "magnetic_order": "none"}, "run_times": {"this_property": ["Our DFT code, r²SCAN single point with Bader charges (7 atoms, 450 k-points): 36 s on 4 vCPUs (AMD EPYC)."]}}